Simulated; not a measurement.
{"formula": "CsLuUS5", "space_group": "Cmcm", "property": "magnetic ground state among collinear orders", "method": {"name": "r²SCAN+rVV10", "program": "dft", "known_error": "On compounds of Ce, Yb and the actinides in our tests, it told rightly whether a magnet has a net moment or is an antiferromagnet in 29 of 41, and gave moments to 30 of 43 that have no magnetic order. Its competing phases and elements may have used any of our builds. Put on one zero, their energies agreed within 0.13 meV per atom in nine of ten, but about one magnetic run in fifty ended in another state."}, "notes": ["The moments are spins alone, and a site's is that within a sphere whose radius is about 0.4 of its atom's shortest bond.", "The values with spin–orbit coupling rest on a further run, with no atom moved and the spins started along c. All the others leave it out. A small change in an actinide's spin doesn't show that the coupling matters little.", "A partly filled 5f shell has several states in r²SCAN, and a calculation can end in one that is up to 0.1 eV per atom above the lowest, with another gap and another ranking of the magnetic orders.", "The moments on uranium are the spins alone, without the orbital moment, which opposes the spin and is usually as large or larger. The real moments on uranium, and their order, may be quite different, or they may vanish.", "The fillings of the 5f orbitals in these states weren't compared, so some of the difference between them may not be a coupling of the spins.", "r²SCAN puts the filled 5f levels of uranium too high and the empty ones too low, so the real gap may be much wider than r²SCAN's."], "caution": "Some of these results are doubtful; see the notes after them.", "values": {"magnetic_order": "antiferromagnetic", "kind_of_order_is_decided_in_this_method": true, "net_moment_μB_per_formula_unit": 0.0, "site_moments_μB": {"U": [1.91, -1.91]}, "with_spin_orbit": {"sizes_of_spin_moments_μB": {"U": 1.79}}, "without_it_on_the_same_k_points": {"sizes_of_spin_moments_μB": {"U": 1.91}}, "list_of_orders": [{"order": "the ground state's order (spins opposed in none of the U–U pairs at 3.94 Å, half at 7.17 Å and half at 7.81 Å)", "energy_meV_per_magnetic_atom": -42}, {"order": "spins opposed in all of the U–U pairs at 3.94 Å, none at 7.17 Å and half at 7.81 Å", "energy_meV_per_magnetic_atom": -42}, {"order": "spins opposed in all of the U–U pairs at 3.94 Å, all at 7.17 Å and half at 7.81 Å", "energy_meV_per_magnetic_atom": -42}, {"order": "spins opposed in all of the U–U pairs at 3.94 Å, half at 7.17 Å and half at 7.81 Å", "energy_meV_per_magnetic_atom": -2.1}, {"order": "parallel spins", "energy_meV_per_magnetic_atom": 0}]}, "structure": {"cell": {"a": 3.942, "b": 20.894, "c": 10.369}, "sites": [["Cs", "4c", 0, 0.1615, 0.25], ["Lu", "4a", 0, 0, 0], ["U", "4c", 0, 0.3816, 0.25], ["S", "4c", 0, 0.9755, 0.25], ["S", "8f", 0, 0.2003, 0.6494], ["S", "8f", 0, 0.4137, 0.5118]], "relaxed_in": "r²SCAN+rVV10", "starting_structure": "a calculated one, made by putting other elements into a structure from the Materials Project or the Crystallography Open Database and relaxing it with the learned potential PET-OMat"}, "ground_state": {"method": "r²SCAN+rVV10", "program": "dft", "energy_above_hull_meV_per_atom": 0}, "notes_on_the_results": {"notes": ["By their coarse meshes of k-points, the list's energies can be several meV off.", "Spins are parallel out to 3.94 Å, and opposed in half of the U–U pairs at 7.17 Å and in half at 7.81 Å.", "This is the lowest state found from nine collinear starts. The list's distances and energies, per U, are from rougher runs with fewer k-points, on the structure relaxed from parallel spins. With the two compared states relaxed and with the full k-points, this state lies 43 meV per U below parallel spins. The list leaves out further states, from 0.0 up.", "The ground state's band edges weren't searched for again with spin–orbit coupling, so its gap with that may be too wide."]}}